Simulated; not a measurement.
{"formula": "Ag2AuSiTe4", "space_group": "I-42m", "property": "Mössbauer parameters", "of": {"nucleus": "197Au"}, "method": {"name": "r²SCAN+rVV10", "program": "dft", "known_error": "Those of linear gold(I) were 11 to 38% too small, and those of square-planar gold(III) up to 1.9 mm/s off, most of all where the measured one is near zero."}, "notes": ["Spin–orbit coupling is left out, which can move the gradients at and beside Au and Te. In our tests it moved some heavy elements' by next to nothing, and Bi's in Bi₂Se₃ by over half."], "values": {"sites": {"Au": {"isomer_shift_mm_per_s": null, "quadrupole_splitting_mm_per_s": 0.85, "Vzz_1e21_V_per_m2": 8.05, "asymmetry": 0, "Vzz_axis": "along c"}}}, "structure": {"cell": {"a": 6.145, "c": 12.541}, "sites": [["Ag", "4d", 0, 0.5, 0.25], ["Au", "2a", 0, 0, 0], ["Si", "2b", 0, 0, 0.5], ["Te", "8i", 0.2375, 0.2375, 0.3821]], "relaxed_in": "r²SCAN+rVV10", "starting_structure": "a calculated one from the Alexandria database"}, "ground_state": {"method": "r²SCAN+rVV10", "program": "dft", "energy_above_hull_meV_per_atom": 61, "magnetic_order": "none"}, "notes_on_the_results": {"notes": ["The parameters are for atoms at rest. Velocities are for the γ ray of 77.3 keV. The splitting has the sign of eQVzz, for the ground level's tabulated quadrupole moment Q of +547 mb (Stone, IAEA, INDC(NDS)-0833, 2021).", "At Au the isomer shift comes out as −0.17 mm/s.", "By Löwdin's projections in the DFT code, Au's d orbitals hold 9.75 electrons, and dxy + dx²−y² − (dxz + dyz)/2 − dz² is −0.01, with z along the axis of Vzz. These counts move charge from anions to cations, so they compare only between sites with like neighbours, and to about 0.03 electron. A positive imbalance makes Vzz more positive, but uneven p orbitals, which aren't counted, often outweigh it.", "The isomer shift is against a source in Pt, from the density at the nucleus by a straight line that is fitted to the measured shifts of 12 sites. It misses those by nearly a fifth of their range, so the shift isn't given as a value."]}, "run_times": {"this_property": ["r²SCAN+rVV10 single point with electric field gradients (8 atoms, 2,025 k-points): 2.4 min on 4 vCPUs (Intel Xeon).", "r²SCAN+rVV10 single point with electric field gradients on a coarser k-mesh as a check (8 atoms, 864 k-points): 41 s on 4 vCPUs (Intel Xeon).", "r²SCAN+rVV10 single point (8 atoms, 392 k-points): 48 s on 4 vCPUs (AMD EPYC).", "Together these used 16 vCPU-minutes."]}}